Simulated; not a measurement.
{"formula": "MgAl2O4", "space_group": "Fd-3m", "property": "point defect", "of": {"defect": "Cl on O's site"}, "method": {"name": "r²SCAN supercell at one k-point, searched from several starting structures in PBEsol, corrected for its size, and set against HSE06's band edges, with the energies of the states that are stable or nearly so from a larger supercell of 182 atoms", "program": "VASP 6.6.1, with our DFT code for the band edges and the permittivity, and pydefect 0.10.1 for the correction", "known_error": "Twenty donors' levels were 0.15 eV from measured ones on average, but the seven deeper than 0.1 eV were 0.4 off and the worst 1.4; formation energies were 0.5 eV off for Schottky and Frenkel pairs, nearly all in halides, and a like calculation of neutral oxygen vacancies was 0.8 eV off; those tests had no larger supercell."}, "notes": ["Charges from +1 to −1 were calculated, in a supercell of 84 atoms whose images lie 9.9 Å apart. There, at one mean-value k-point, away from Γ, VASP relaxed nine defect structures with PBEsol, and then, with r²SCAN, the best at each charge that the defect held. A relaxation stops, often at its first step in the second functional, once it is predicted to gain under 4 meV more in the first or 8 meV in the second, and that gain is counted. One that runs out of steps may have up to 50 meV left. The size correction (after Kumagai and Oba) uses a static permittivity of 7.9.", "The remaining notes are on the crystal's structure and ground state.", "The gap in r²SCAN is typically 20 to 30% too narrow, by our tests."], "caution": "Some of these results are doubtful; see the notes after them.", "structure": {"origin_choice": 2, "cell": {"a": 8.085}, "sites": [["Mg", "8a", 0.125, 0.125, 0.125], ["Al", "16d", 0.5, 0.5, 0.5], ["O", "32e", 0.2636, 0.2636, 0.2636]], "relaxed_in": "r²SCAN", "starting_structure": "a measured one from the Crystallography Open Database"}, "values": {"host_band_gap_eV": 7.18, "stable_charges": [1, 0], "further_charges_may_be_stable": true, "transition_levels": [{"charges": "+1/0", "above_valence_band_eV": null, "below_conduction_band_eV": null}], "formation_energy_with_fermi_level_at_valence_band_top_eV": {"+1": -2.18, "0": null}, "formation_energy_with_fermi_level_in_mid_gap_eV": 1.41, "growth_for_these_energies": {"favours_the_defect": "most", "chemical_potentials_from_elements_at_0_K_eV": {"Cl": -2.89, "O": -5.51}, "in_equilibrium_with": ["elemental Al", "solid Al₂O₃ from the Materials Project", "solid MgCl₂ from the Materials Project"]}}, "ground_state": {"method": "r²SCAN", "program": "our DFT code", "energy_above_hull_meV_per_atom": 0, "magnetic_order": "none"}, "notes_on_the_results": {"notes": ["Aligned by the mean electrostatic potential, HSE06's valence-band top lies 0.86 eV below r²SCAN's, and its conduction-band bottom 0.11 eV above r²SCAN's, whose gap is 6.20 eV with the supercell's settings. Unless it is said below, a deep level stays put while those edges move, so its depth changes by that edge's shift.", "With r²SCAN, VASP also relaxed the states that are stable or nearly so in a larger supercell, of 182 atoms whose images lie 12.8 Å apart, and corrected them likewise. That changed their energies by −0.08 eV at +1. The results include those changes, while the structures and any other state's energy are the first cell's. Counting from the valence-band top, the first cell alone gave (+1/0) not settled.", "The level (+1/0) isn't settled: at a charge of 0, the search for a trapped electron found only one that has at most a quarter of its orbital on any one atom, and whose depth this method can't give. It isn't known whether the defect can turn negative.", "At a charge of +1, it has 3 Al at 2.30 to 2.34 Å and 1 Mg at 2.36 Å, where O had 3 Al at 1.92 Å and 1 Mg at 1.94 Å, and lies 0.4 Å off the site, and one Mg atom has moved 0.9 Å away from the defect's site.", "These further numbers aren't settled. At a charge of 0 the search for a trapped electron found one that is bound by 0.25 eV, but only 20% of it lies on its leading atom. The distortion that traps the electron costs 2.35 eV, so that its light would peak at 4.58 eV.", "These numbers aren't settled, and are only for information. With the Fermi level at the valence-band top, the formation energy came out at 4.91 eV or less at a charge of 0. A bound isn't a run's energy, but that of the next charge with a weakly bound carrier added.", "Cl₂ and O₂ are taken as no richer than at 1000 K and 1 bar, and all else is at 0 K. With the Fermi level less than 2.18 eV above the valence-band top its energy is below zero, so it would form until it had pushed the Fermi level back.", "Only the nearest neighbours are listed, so longer bonds may be left out. HSE06 often makes so wide a gap too narrow, by a few tenths of an eV or, in the widest, by over 2 eV, so levels may lie further from one edge or both than is given, and one just inside the true gap may be missed. The edges' error also passes into the formation energies of charged states, and of those with a shallow or localised carrier."]}, "run_times": {"this_property": ["Our DFT code, r²SCAN single point (14 atoms, 4×4×4 k-mesh): 5 s on 4 vCPUs (AMD EPYC).", "Our DFT code, HSE06 single point with band energies (14 atoms, 4×4×4 k-mesh, bands at 1 k-point): 14 s on 16 vCPUs (AMD EPYC).", "Our DFT code, r²SCAN single point with band energies (14 atoms, 5×5×5 k-mesh, bands at 4 k-points): 4 s on 4 vCPUs (AMD EPYC).", "Our DFT code, r²SCAN DFPT Γ-point phonons, permittivity and Born charges with their ground state (14 atoms, 4×4×4 k-mesh, 4×4×4 k-mesh for the density and further k-points of its own for the field's response): 30 s on 4 vCPUs (AMD EPYC).", "pydefect, finite-size charge corrections, 13 runs: 2 to 4 s each on 4 vCPUs (AMD EPYC), summing to 43 s.", "Its runs, timed or not, include those on the perfect crystal, and any on an element, but not those behind its hull of competing phases."]}}